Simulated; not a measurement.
{"title": "Dissociative adsorption, on bare α-Al₂O₃(0001): WCl₅ dissociates at its bond to Cl", "sort": "dissociative adsorption", "process": "Steps of this sort occur in chemical vapour and atomic layer deposition. These molecules and this surface are one of many combinations that were calculated for comparison, and need not be a working process.", "equation": "WCl₅ → WCl₄* + Cl*", "notation": "A star marks what is bound to the surface.", "surface": "bare α-Al₂O₃(0001)", "molecules": ["WCl₅, tungsten pentachloride"], "series": [{"series": "on several surfaces: WCl₅ dissociates at its bond to Cl", "what_changes": "the surface", "here": "bare α-Al₂O₃(0001)"}, {"series": "on bare α-Al₂O₃(0001): MCl₅ dissociates at its bond to Cl", "what_changes": "the central atom M", "here": "W"}], "method": {"slab": "The slab was cut from the bulk crystal, with 4 Al–O₃–Al layers, of which the lowest is held. Its back is bare and relaxed. The cell has r²SCAN+rVV10's own lattice constants. For this record DFT relaxed all but the 35 held atoms of the slab's 140 (Al₅₆O₈₄), in a periodic cell of 12.58 by 12.58 Å at 120° (1.37 nm²) that is 25 Å high. Any DFT that went into making the slab beforehand, as for its lattice constants, was done in our DFT code, another plane-wave PAW code.", "dft": "Plane-wave PAW DFT in VASP 6.6.1, with a cutoff of 500 eV, the Γ point alone, Gaussian smearing of 0.01 eV and a dipole correction. Each gas is one molecule in a box, at the same cutoff. The PAW datasets are VASP's Al, Cl_h, O_GW_new and W_sv_GW, whose projectors are applied in real space on slabs. Structures were converged on r²SCAN+rVV10's own forces, to 0.03 eV/Å unless a doubt says otherwise, by our optimiser, in which a learned potential only chooses the next point. Each energy is then a single point from a fresh start, with its total moment held at a whole number. Where a closed shell on a slab had orbitals that polarise easily, or a narrow gap, a start with opposed moments was tried too, and a triplet if that won, if the gap was narrow or, in r²SCAN+rVV10, if one atom had filled and empty levels close together. A molecule with a small gap was tried at other total moments. Other methods began from r²SCAN+rVV10's moments, and on a slab kept an open shell's total. The lowest state is given, and that search can miss a lower one. The values in HSE06-D3(BJ), rev-vdW-DF2 and RPBE are such single points on r²SCAN+rVV10's structures, and not those methods' own minima or saddles. RPBE has no dispersion term, so can put a state that dispersion binds, as it does a large adsorbed molecule, far too high. Short launches in RPBE start each run, seed its spins, and print the charges of r²SCAN+rVV10's orbitals, which they then hold still. Their energies and forces, of which VASP can warn, aren't used.", "search": "Paths were searched with the potential PET-MAD (PET-MAD-S 1.6, learned from r²SCAN without spin), with D3(BJ) added. From 6 choices of reacting atoms it relaxed 201 poses with the bonds half made, tried to climb from 23 of them to saddles, and drove the bonds from 20 other starts, and found 17 paths, repeats included. The choices were of these sorts: with the molecule's W brought to an O atom bonded to three Al, and its Cl to an Al atom bonded to three O, across the bond between those; with the molecule's W brought to an O atom bonded to three Al, and its Cl to an Al atom bonded to three O. A second learned potential made 145 further searches for saddles and relaxed 200 poses of the adsorbed gas. 10 of the lowest paths were then tried in DFT. The record gives one that runs downhill from the gas if there is one, and otherwise the lowest, preferring those without side reactions. Each saddle has a negative curvature in DFT, and was followed down on both sides. A lower path, or another reaction altogether, may exist. Any barrier between the gas and the path's start wasn't searched for in DFT.", "zero_point_terms": "They are harmonic, from the vibrations of 12 atoms at and around the reacting bonds, with all the others held. Each is for r²SCAN+rVV10's own states, and needn't suit a method whose value is between others. DFT's are from central differences of 0.03 Å, which soften the turning of an X–H, so that a free H₂'s or HF's reads up to about 200i cm⁻¹. "}, "known_errors": ["This sort of step missed our check against measurements. Against 2 measured activation energies of water's and methanol's sticking on Si(001), with zero-point terms added, r²SCAN+rVV10 was off by 0.45 eV on average (123% of their mean size), and too low in each. On the same structures the error was 0.27 eV (74%) in HSE06-D3(BJ), 0.33 eV (92%) in rev-vdW-DF2, 0.15 eV (40%) in RPBE. An apparent activation energy of sticking is only a rough measure of the saddle's energy from the gas. No precursor was checked. These checks, and any counts of repeated searches, are from calculations in our DFT code, another code. On our DFT code's structures for 81 cases, VASP's barriers and energies differed from that code's by a mean 0.016 eV in r²SCAN+rVV10 (1.4% of their mean size), by 0.009 eV or less in HSE06-D3(BJ) and RPBE (under 1%), and by 0.031 eV in rev-vdW-DF2 (3%). In the 38 quickest of 64 cases that were repeated whole, r²SCAN+rVV10's values differed by a median 0.013 eV (1%). But three of those searches ended with another path or site, and had values up to fourfold, or 1.5 eV, apart.", "In 97 random steps of this kind, searched with one potential, a second search with twice the tries found a path more than 0.1 eV lower, or one with no barrier, in 16, where barriers averaged 0.9 eV. Three slower ones hadn't ended, and neither search can find a mechanism that wasn't among its routes.", "In our DFT code, a finer k-mesh moved barriers and reaction energies by under 0.01 eV on average (under 1%), and by 0.17 eV at most.", "Energies are electronic ones, extrapolated to no smearing, with no zero-point, thermal or entropy terms and no spin–orbit coupling. They hold for this slab and coverage, and the slab's size wasn't varied for this case."], "reacting_bonds": {"site_and_mechanism": "with the molecule's W brought to an O atom bonded to three Al, and its Cl to an Al atom bonded to three O, across the bond between those", "bonds_to_form": ["W141–O125", "Cl142–Al138"], "bonds_to_break": ["W141–Cl142"], "bonds_free_to_break_or_stay": ["O125–Al138"]}, "outcome": "One saddle was found on the path.", "values": [{"quantity": "barrier", "definition": "The energy of the saddle less that of the adsorbed complex. The path itself starts 0.03 eV above the latter, and no barrier between those two was calculated.", "eV": {"r²SCAN+rVV10": 0.22, "HSE06-D3(BJ)": 0.13, "rev-vdW-DF2": 0.24, "RPBE": 1.03}, "agreement": "The slab's 3 methods with dispersion span 0.11 eV, or 50% of r²SCAN+rVV10's value.", "zero_point_term_to_add_eV": {"r²SCAN+rVV10": -0.02}}, {"quantity": "saddle's energy from the gas", "definition": "The energy of the saddle less that of the reactants apart. It's negative where the saddle lies below the gas's level.", "eV": {"r²SCAN+rVV10": -2.93, "HSE06-D3(BJ)": -3.14, "rev-vdW-DF2": -2.74, "RPBE": -0.88}, "agreement": "The slab's 3 methods with dispersion agree on the sign, and span 0.40 eV, or 14% of r²SCAN+rVV10's value. RPBE, without dispersion, has the same sign as r²SCAN+rVV10.", "zero_point_term_to_add_eV": {"r²SCAN+rVV10": 0.02}}, {"quantity": "reverse barrier", "definition": "The energy of the saddle less that of the path's end.", "eV": {"r²SCAN+rVV10": 0.36, "HSE06-D3(BJ)": 0.35, "rev-vdW-DF2": 0.37, "RPBE": 0.48}, "agreement": "The slab's 3 methods with dispersion span 0.02 eV, or 6% of r²SCAN+rVV10's value.", "zero_point_term_to_add_eV": {"r²SCAN+rVV10": 0.01}}, {"quantity": "adsorption energy", "definition": "The energy of the adsorbed complex less that of the reactants apart. It's negative where the gas binds. The value includes a change of the surface's own, in which Al104–O118 and Al107–O118 parted. Places near the reacting sites were searched, and DFT also began from the lowest pose of a separate search over the whole face.", "eV": {"r²SCAN+rVV10": -3.15, "HSE06-D3(BJ)": -3.27, "rev-vdW-DF2": -2.97, "RPBE": -1.92}, "agreement": "The slab's 3 methods with dispersion agree on the sign, and span 0.30 eV, or 10% of r²SCAN+rVV10's value. RPBE, without dispersion, has the same sign as r²SCAN+rVV10.", "zero_point_term_to_add_eV": {"r²SCAN+rVV10": 0.04}}, {"quantity": "reaction energy", "definition": "The energy of the path's end less that of the reactants apart. It's negative where the step releases energy. The product is the minimum in which this path ends, and may not be the lowest.", "eV": {"r²SCAN+rVV10": -3.29, "HSE06-D3(BJ)": -3.49, "rev-vdW-DF2": -3.11, "RPBE": -1.36}, "agreement": "The slab's 3 methods with dispersion agree on the sign, and span 0.38 eV, or 12% of r²SCAN+rVV10's value. RPBE, without dispersion, has the same sign as r²SCAN+rVV10.", "zero_point_term_to_add_eV": {"r²SCAN+rVV10": 0.02}}, {"quantity": "reaction energy to the lowest product found", "definition": "The same equation's energy, to the lowest product of a separate search over sites and conformers, which a learned potential proposed and DFT relaxed. No path to that product was calculated. This case's series take this value. Its route or site, before it relaxed: with the molecule's W brought to an O atom bonded to three Al, and its Cl to an Al atom bonded to three O, across the bond between those. In it O125 is bonded to Al111, W141 and Al104; Al138 is bonded to O117, O129, O124 and Cl143; W141 is bonded to O125, O132, O118, Cl144, Cl146, Cl142 and Cl145; Cl143 is bonded to Al138.", "eV": {"r²SCAN+rVV10": -3.76, "HSE06-D3(BJ)": -3.98, "rev-vdW-DF2": -3.51, "RPBE": -1.7}, "agreement": "The slab's 3 methods with dispersion agree on the sign, and span 0.47 eV, or 13% of r²SCAN+rVV10's value. RPBE, without dispersion, has the same sign as r²SCAN+rVV10."}], "rate_constants": {"about": "log₁₀ of rates in s⁻¹ over one saddle at one site, by harmonic transition-state theory. Each takes its method's energies, and r²SCAN+rVV10's quantum vibrations of the atoms that the zero-point terms cover, with those under 50 cm⁻¹ raised to that. The spread is that of the methods with dispersion. It isn't the whole error, since tunnelling, other paths, anharmonic motion and the other atoms' entropy are left out. None is given where a barrier is too low for the theory, or from a molecule that the method binds by under 3kT. They haven't been checked against measurements, and aren't rates of growth or etching.", "tables": [{"of": "From the adsorbed complex over the saddle. The molecule can desorb instead, so this doesn't rank gases by how readily they react.", "rates": [{"celsius": 100, "log10_per_second": {"r²SCAN+rVV10": 9.5, "HSE06-D3(BJ)": 10.7, "rev-vdW-DF2": 9.3, "RPBE": -1.5}, "spread_in_decades": 1.4}, {"celsius": 200, "log10_per_second": {"r²SCAN+rVV10": 10.1, "HSE06-D3(BJ)": 11.0, "rev-vdW-DF2": 9.9, "RPBE": 1.4}, "spread_in_decades": 1.1}, {"celsius": 300, "log10_per_second": {"r²SCAN+rVV10": 10.5, "HSE06-D3(BJ)": 11.3, "rev-vdW-DF2": 10.3, "RPBE": 3.3}, "spread_in_decades": 1.0}, {"celsius": 400, "log10_per_second": {"r²SCAN+rVV10": 10.7, "HSE06-D3(BJ)": 11.4, "rev-vdW-DF2": 10.6, "RPBE": 4.6}, "spread_in_decades": 0.8}]}, {"of": "Backwards from the path's end over the saddle.", "rates": [{"celsius": 100, "log10_per_second": {"r²SCAN+rVV10": 7.3, "HSE06-D3(BJ)": 7.3, "rev-vdW-DF2": 7.1, "RPBE": 5.7}, "spread_in_decades": 0.2}, {"celsius": 200, "log10_per_second": {"r²SCAN+rVV10": 8.3, "HSE06-D3(BJ)": 8.4, "rev-vdW-DF2": 8.2, "RPBE": 7.1}, "spread_in_decades": 0.2}, {"celsius": 300, "log10_per_second": {"r²SCAN+rVV10": 9.0, "HSE06-D3(BJ)": 9.0, "rev-vdW-DF2": 8.9, "RPBE": 7.9}, "spread_in_decades": 0.1}, {"celsius": 400, "log10_per_second": {"r²SCAN+rVV10": 9.5, "HSE06-D3(BJ)": 9.5, "rev-vdW-DF2": 9.3, "RPBE": 8.6}, "spread_in_decades": 0.2}]}]}, "notes": ["HSE06-D3(BJ)'s exact exchange is on VASP's coarser grid (PRECFOCK = Fast). "], "states": {"about": "All of these are r²SCAN+rVV10's, unless a key names another method. An atom's number is its place in the cell, and a bonded neighbour is any atom within about 1.3 times the sum of the covalent radii, which at a saddle can be a mere contact. Energies count from the surface before the step, with any arriving gas far away. An imaginary wavenumber is from DFT's curvature along a direction that the optimiser's model gave, so its size is roughly a lower limit. An atom's moment is that within its Voronoi cell. A slab's gap and edges are those of the whole thin slab at its k-points, surface states and underside included, so they aren't the material's own. Where a molecule has no bound empty level, its LUMO is a state of its box. The dipole is the whole cell's, and is positive where its positive end is on top. Bader's charges are from VASP's smooth valence density, in basins that critic2 found, and in tests lay up to 0.23 e from those of our DFT code (about 6% of Si's, and 10% of H's). ", "in_order": [{"state": "the surface before the step", "is": "a minimum", "lengths_Å": {"O125–Al138": 1.69}, "bonded_neighbours_Å": {"O125": "Al138 1.69, Al111 1.80, Al104 1.89", "Al138": "O117 1.69, O129 1.69, O125 1.69, Al75 3.17"}, "bader_charges_e": {"O125": -1.64, "Al138": 2.45}, "gap_eV": {"r²SCAN+rVV10": 5.36, "HSE06-D3(BJ)": 6.16}, "band_edges_from_the_vacuum_eV": {"r²SCAN+rVV10": {"highest_filled": -6.7, "lowest_empty": -1.34}, "HSE06-D3(BJ)": {"highest_filled": -7.44, "lowest_empty": -1.28}}, "dipole_e_Å": -0.02}, {"state": "the arriving gas", "is": "a molecule of WCl₅", "lengths_Å": {"W141–Cl142": 2.31}, "bonded_neighbours_Å": {"W141": "Cl146 2.23, Cl145 2.23, Cl143 2.24, Cl144 2.31, Cl142 2.31", "Cl142": "W141 2.31"}, "bader_charges_e": {"W141": 2.21, "Cl142": -0.49}, "moments_muB": {"molecule": 1.0, "W141": 0.79}, "homo_lumo_gap_eV": {"r²SCAN+rVV10": 0.53, "HSE06-D3(BJ)": 1.55}}, {"state": "the adsorbed complex", "is": "a minimum off the path, the lowest that was found with the gas whole, which may lie at another site", "energy_eV": -3.15, "lengths_Å": {"W141–Cl142": 2.28, "W141–O118": 1.79, "Cl146–Al139": 2.23}, "bonded_neighbours_Å": {"O118": "W141 1.79, Al139 1.86", "Al139": "O130 1.69, O126 1.70, O118 1.86, Cl146 2.23", "W141": "O118 1.79, Cl142 2.28, Cl145 2.28, Cl143 2.39, Cl146 2.58, Cl144 2.62", "Cl142": "W141 2.28", "Cl146": "Al139 2.23, W141 2.58"}, "bader_charges_e": {"O118": -1.14, "Al139": 2.47, "W141": 2.37, "Cl142": -0.47, "Cl146": -0.68, "sum over the atoms from the gas": -0.57}, "moments_muB": {"cell": 1.0, "W141": 0.83}, "gap_eV": {"r²SCAN+rVV10": 1.47, "HSE06-D3(BJ)": 2.55}, "dipole_e_Å": -0.32, "other_bonds_since_the_reactants": "O118–W141, Al134–Cl143, Al138–Cl144 and Al139–Cl146 formed, and Al76–Al139, Al104–O118 and Al107–O118 parted"}, {"state": "the path's start", "is": "a minimum", "energy_eV": -3.12, "lengths_Å": {"W141–O125": 2.27, "Cl142–Al138": 2.17, "W141–Cl142": 2.57, "O125–Al138": 1.81}, "other_bonds_since_the_reactants": "O118–W141, O132–W141, Al134–Cl145 and Al139–Cl146 formed"}, {"state": "the saddle", "is": "a saddle", "energy_eV": -2.93, "lengths_Å": {"W141–O125": 2.1, "Cl142–Al138": 2.11, "W141–Cl142": 3.23, "O125–Al138": 1.86}, "angles_deg": {"Cl142–W141–O125": 67, "Al138–O125–W141": 109, "W141–Cl142–Al138": 71, "O125–Al138–Cl142": 103}, "bonded_neighbours_Å": {"O125": "Al138 1.86, Al111 2.04, Al104 2.24, W141 2.10", "Al138": "O129 1.71, O117 1.72, O125 1.86, Cl142 2.11", "W141": "O125 2.10, O118 2.14, O132 2.16, Cl143 2.32, Cl144 2.36, Cl146 2.53, Cl145 2.54", "Cl142": "Al138 2.11"}, "bader_charges_e": {"O125": -1.48, "Al138": 2.46, "W141": 2.38, "Cl142": -0.76, "sum over the atoms from the gas": -0.55}, "moments_muB": {"cell": 1.0, "W141": 0.84}, "gap_eV": {"r²SCAN+rVV10": 1.49, "HSE06-D3(BJ)": 2.56}, "dipole_e_Å": -0.58, "other_bonds_since_the_reactants": "O118–W141, O132–W141, Al134–Cl145 and Al139–Cl146 formed"}, {"state": "the path's end", "is": "a minimum", "energy_eV": -3.29, "lengths_Å": {"W141–O125": 1.99, "Cl142–Al138": 2.14, "W141–Cl142": 4.17, "O125–Al138": 1.9}, "bonded_neighbours_Å": {"O125": "Al138 1.90, Al111 2.20, W141 1.99", "Al138": "O129 1.72, O117 1.74, O125 1.90, Cl142 2.14", "W141": "O125 1.99, O118 2.12, O132 2.13, Cl143 2.25, Cl144 2.35, Cl146 2.55, Cl145 2.58", "Cl142": "Al138 2.14"}, "bader_charges_e": {"O125": -1.4, "Al138": 2.46, "W141": 2.4, "Cl142": -0.79, "sum over the atoms from the gas": -0.6}, "moments_muB": {"cell": 1.0, "W141": 0.81}, "gap_eV": {"r²SCAN+rVV10": 0.99, "HSE06-D3(BJ)": 2.06}, "dipole_e_Å": -0.63, "other_bonds_since_the_reactants": "O118–W141, O132–W141, Al134–Cl145 and Al139–Cl146 formed, and Al104–O125 and Al111–O125 parted"}]}, "structures": {"about": "Positions in Å of the reacting groups and the atoms that hold them, with the vacuum along +z. The slab is periodic in its plane, so two bonded atoms may be printed a cell apart. The minima and saddles are r²SCAN+rVV10's.", "the path's start": "Al104 10.77 2.08 11.30; Al111 8.09 1.57 11.74; O117 11.42 -1.08 12.53; O118 10.49 3.49 12.73; O125 9.69 1.20 12.79; O129 8.60 -1.57 12.61; O132 12.09 1.63 12.72; Al134 13.58 2.59 13.12; Al138 9.89 -0.57 13.10; Al139 8.85 4.18 13.10; W141 10.88 2.23 14.42; Cl142 10.34 -0.16 15.18; Cl143 10.82 2.12 16.84; Cl144 11.62 4.38 15.09; Cl145 13.28 1.78 15.16; Cl146 8.71 3.22 15.09", "the saddle": "Al104 10.80 2.10 11.27; Al111 8.10 1.55 11.76; O117 11.40 -1.07 12.53; O118 10.47 3.48 12.70; O125 9.69 1.17 12.97; O129 8.60 -1.57 12.58; O132 12.08 1.64 12.69; Al134 13.58 2.59 13.10; Al138 9.89 -0.67 13.24; Al139 8.85 4.19 13.09; W141 10.86 2.21 14.37; Cl142 10.16 -0.80 15.33; Cl143 10.71 1.85 16.66; Cl144 11.59 4.33 15.09; Cl145 13.24 1.73 15.13; Cl146 8.69 3.29 15.10", "the path's end": "Al104 10.84 2.12 11.20; Al111 8.08 1.53 11.76; O117 11.38 -1.06 12.60; O118 10.46 3.47 12.64; O125 9.69 1.08 13.19; O129 8.60 -1.56 12.54; O132 12.08 1.65 12.65; Al134 13.58 2.60 13.09; Al138 9.87 -0.80 13.40; Al139 8.85 4.18 13.10; W141 10.87 2.22 14.31; Cl142 9.76 -1.66 15.36; Cl143 10.56 1.12 16.24; Cl144 11.57 4.29 15.20; Cl145 13.28 1.81 15.12; Cl146 8.72 3.32 15.14"}, "run_times": ["search for the step's paths with the learned potential PET-MAD and D3(BJ) (146 atoms): 5,288 s on 16 vCPUs (AMD EPYC).", "first guesses at the step's saddles with the learned potential PET-MAD and D3(BJ) (146 atoms): 587 s on 16 vCPUs (AMD EPYC).", "searches for saddles and their ends with a learned potential, and not DFT, 3 runs (146 atoms): 14 to 400 s each on one shared H100.", "turning groups about their bonds, with no energies: 2 s on 4 vCPUs (Intel Xeon).", "relaxations with a learned potential, and not DFT, 2 runs (146 atoms): 38 to 52 s each on one shared H100.", "checks of the proposed structures with the learned potential PET-MAD and D3(BJ), 2 runs (146 atoms): 23 to 2,180 s each on 8 vCPUs (AMD EPYC, Intel Xeon).", "r²SCAN+rVV10 relaxation in VASP, with the learned potential PET-MAD choosing the steps, 8 runs (140 to 146 atoms): 425 to 5,484 s each on 32 vCPUs (AMD EPYC).", "r²SCAN+rVV10 single point in VASP, after a rough start in RPBE, 11 runs (140 to 146 atoms): 270 to 1,113 s each on 32 vCPUs (AMD EPYC, Intel Xeon).", "r²SCAN+rVV10 relaxation of a molecule in VASP, with the learned potential PET-MAD choosing the steps (6 atoms): 1,656 s on 8 vCPUs (Intel Xeon).", "r²SCAN+rVV10 single point of a molecule in VASP, after a rough start in RPBE (6 atoms): 889 s on 8 vCPUs (Intel Xeon).", "r²SCAN+rVV10 search for saddles and their ends in VASP, with the learned potential PET-MAD choosing the steps (146 atoms): 60,384 s on 32 vCPUs (Intel Xeon).", "search for the lowest product with the learned potential PET-MAD and D3(BJ) (146 atoms): 626 s on 16 vCPUs (Intel Xeon).", "rev-vdW-DF2 single point in VASP, after a rough start in RPBE, 5 runs (140 to 146 atoms): 294 to 972 s each on 16 vCPUs (AMD EPYC).", "RPBE single point in VASP, after a rough start in RPBE, 5 runs (140 to 146 atoms): 214 to 717 s each on 16 vCPUs (AMD EPYC, Intel Xeon).", "HSE06-D3(BJ) single point in VASP, after a rough start in RPBE, 5 runs (140 to 146 atoms): 817 to 2,128 s each on 32 vCPUs (AMD EPYC, Intel Xeon).", "rev-vdW-DF2 single point of a molecule in VASP, after a rough start in RPBE (6 atoms): 3,749 s on 8 vCPUs (AMD EPYC).", "RPBE single point of a molecule in VASP, after a rough start in RPBE (6 atoms): 1,553 s on 8 vCPUs (AMD EPYC).", "HSE06-D3(BJ) single point of a molecule in VASP, after a rough start in RPBE (6 atoms): 915 s on 8 vCPUs (AMD EPYC).", "r²SCAN+rVV10 force constants by finite differences in VASP, 4 runs (140 to 146 atoms): 3,448 to 13,065 s each on 32 vCPUs (AMD EPYC, Intel Xeon).", "r²SCAN+rVV10 force constants by finite differences in VASP (6 atoms): 20,051 s on 8 vCPUs (Intel Xeon)."]}